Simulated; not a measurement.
{"formula": "Cu4OF6", "space_group": "P4_2/nmc", "property": "electric field gradients and quadrupole couplings", "method": {"name": "r²SCAN+U (U = 3 eV on Cu)", "program": "dft", "known_error": "In our tests on 74 crystals, none a known magnet or with a U, 83 quadrupole couplings lay typically 10% from the measured ones, but small ones can be far off, and in four salts with nearly degenerate d orbitals Fe's Mössbauer splittings were mostly 1.6 to 3 times too large."}, "notes": ["The gradients are for atoms at rest. Vzz is the tensor's principal value of largest size. A coupling is the size of eQVzz/h, for the isotope's tabulated quadrupole moment Q (Stone, IAEA, INDC(NDS)-0833, 2021). A site's number counts its element's sites in the structure's order.", "The gradients are those of the magnetic state, whose order, uneven filling of the orbitals or slight distortion can give a site a gradient or an asymmetry that the structure's symmetry forbids. Where it makes a site's atoms differ, the largest is given. An NQR line leaves out the hyperfine field of that order, which would split it.", "The remaining notes are on the crystal's structure and ground state.", "In our tests on five chlorides and bromides, the gap in r²SCAN with a U was up to 1.5 eV too narrow. We have tested no fluoride, whose gap may be several eV too narrow.", "r²SCAN+U can choose the wrong magnetic order, or give one to a crystal that really has none."], "caution": "The crystal's structure or ground state is in some doubt; see the notes after the results.", "structure": {"origin_choice": 2, "cell": {"a": 6.766, "c": 5.096}, "sites": [["Cu", "8g", 0.25, 0.5037, 0.0683], ["O", "2a", 0.75, 0.25, 0.75], ["F", "4d", 0.25, 0.25, 0.4225], ["F", "8f", 0.5378, 0.4622, 0.25]], "relaxed_in": "r²SCAN+U (U = 3 eV on Cu)", "starting_structure": "a calculated one from the Materials Project"}, "values": {"sites": {"Cu": {"Vzz_1e21_V_per_m2": 22.4, "asymmetry": 0.32, "Vzz_axis": "along its bonds to F and O", "isotope": "63Cu", "quadrupole_coupling_size_MHz": 119, "highest_NQR_line_MHz": 60.5}, "O": {"Vzz_1e21_V_per_m2": -0.79, "asymmetry": 0.0, "isotope": "17O", "quadrupole_coupling_size_MHz": 0.491, "highest_NQR_line_MHz": 0.147}, "F1": {"Vzz_1e21_V_per_m2": 10.7, "asymmetry": 0.25}, "F2": {"Vzz_1e21_V_per_m2": -2.64, "asymmetry": 0.31}}}, "ground_state": {"method": "r²SCAN+U", "program": "dft", "energy_above_hull_meV_per_atom": 43, "magnetic_order": "antiferromagnetic"}, "notes_on_the_results": {"notes": ["By Löwdin's projections, Cu's d orbitals hold 9.18 electrons, and dxy + dx²−y² − (dxz + dyz)/2 − dz² is +0.76, with z along the axis of Vzz. These counts move charge from anions to cations, so they compare only between sites with like neighbours, and to about 0.03 electron. A positive imbalance makes Vzz more positive, but uneven p orbitals, which aren't counted, often outweigh it.", "The remaining notes are on the crystal's structure and ground state.", "Learned potentials relaxed some other structures of this formula and put them higher, and DFT didn't calculate them, so one may still be lower.", "The electrons with a U may settle in several states, and this is the lowest that a search found in this cell."]}, "run_times": {"this_property": ["r²SCAN+U single point with electric field gradients (44 atoms, 96 k-points, spin-polarised): 88 s on 16 vCPUs (AMD EPYC).", "r²SCAN+U single point (44 atoms, 96 k-points, spin-polarised): 92 s on 16 vCPUs (AMD EPYC).", "Together these used 48 vCPU-minutes."]}}